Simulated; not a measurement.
{"formula": "BaSc(BO3)2", "space_group": "R-3", "property": "phonon spectrum", "method": {"name": "harmonic phonons by finite displacements in r²SCAN", "program": "Our DFT code for the forces and phonopy 4.13 for the interpolation, with our own scripts for the force constants and sums", "known_error": "In our tests of r²SCAN, 11 of 136 crystals with a measured structure had an imaginary mode, and in 7 crystals whose lowest mode was at 20i to 73i cm⁻¹, VASP's lay within 9 cm⁻¹ of it."}, "notes": ["The force constants are from frozen waves at 4 distinct wavevectors, on a superlattice that is at least 10 Å across. The softest waves were calculated again with more k-points.", "The electrons are smeared by 0.15 eV, which weakens any anomaly that comes from the Fermi surface.", "The zone's boundary is listed only where a wave doubles the cell.", "The k-points can move a metal's low modes far: in our tests a denser mesh raised one by half in one metal, and made a large imaginary one real in another.", "The spectrum is that of this magnetic state, and weak moments that the real metal lacks could hide an instability.", "A negative frequency is an imaginary one.", "Wavevectors q are in the reciprocal axes of the conventional cell.", "The remaining notes are on the crystal's structure and ground state.", "r²SCAN can give a metal moments that are too large, or that the real one lacks, and can choose the wrong order."], "caution": "Some of these results are doubtful; see the notes after them.", "values": {"has_imaginary_modes": true, "most_imaginary_frequency_cm-1": -17, "most_imaginary_at": "q = (0, 1/2, 1)", "highest_frequency_cm-1": 1271, "optical_frequencies_at_gamma_cm-1": [49, 93, 93, 93, 122, 122, 133, 181, 181, 258, 312, 312, 326, 326, 326, 477, 477, 483, 483, 704, 723, 931, 999, 1236, 1236, 1242, 1242], "frequencies_at_zone_boundary_cm-1": {"q = (0, 1/2, 1)": [-17, 59, 67, 73, 90, 108, 139, 160, 187, 204, 232, 234, 252, 272, 282, 331, 337, 350, 475, 478, 501, 540, 709, 715, 891, 908, 1239, 1252, 1253, 1265], "q = (0, 0, 3/2)": [23, 23, 32, 64, 64, 86, 95, 95, 120, 148, 222, 222, 264, 284, 284, 290, 337, 337, 479, 479, 482, 482, 706, 713, 939, 996, 1236, 1236, 1243, 1243], "q = (1/2, 0, 1/2)": [24, 49, 67, 77, 99, 100, 143, 178, 187, 210, 225, 226, 249, 277, 280, 326, 342, 345, 476, 478, 504, 536, 709, 714, 894, 905, 1239, 1247, 1256, 1267]}, "dispersion_cm-1": {"(ζ, 0, 0)": {"ζ = 0": [0, 0, 0, 49, 93, 93, 93, 122, 122, 133, 181, 181, 258, 312, 312, 326, 326, 326, 477, 477, 483, 483, 704, 723, 931, 999, 1236, 1236, 1242, 1242], "ζ = 3/4*": [26, 49, 55, 78, 95, 105, 115, 134, 149, 169, 218, 224, 259, 283, 292, 310, 333, 342, 478, 480, 492, 507, 707, 715, 917, 951, 1241, 1243, 1248, 1253], "ζ = 5/4*": [-33, 50, 62, 82, 88, 111, 125, 128, 148, 171, 213, 224, 258, 276, 295, 315, 333, 342, 477, 480, 491, 510, 707, 716, 918, 949, 1240, 1244, 1248, 1253], "ζ = 3/2": [-17, 59, 67, 73, 90, 108, 139, 160, 187, 204, 232, 234, 252, 272, 282, 331, 337, 350, 475, 478, 501, 540, 709, 715, 891, 908, 1239, 1252, 1253, 1265]}, "(ζ, ζ, 0)": {"ζ = 0": [0, 0, 0, 49, 93, 93, 93, 122, 122, 133, 181, 181, 258, 312, 312, 326, 326, 326, 477, 477, 483, 483, 704, 723, 931, 999, 1236, 1236, 1242, 1242], "ζ = 1/3*": [56, 61, 71, 92, 114, 136, 171, 175, 179, 187, 209, 212, 256, 259, 319, 325, 335, 338, 470, 480, 509, 554, 712, 712, 890, 890, 1244, 1247, 1252, 1271], "ζ = 1/2": [-17, 59, 67, 73, 90, 108, 139, 160, 187, 204, 232, 234, 252, 272, 282, 331, 337, 350, 475, 478, 501, 540, 709, 715, 891, 908, 1239, 1252, 1253, 1265]}, "(0, 0, ζ)": {"ζ = 0": [0, 0, 0, 49, 93, 93, 93, 122, 122, 133, 181, 181, 258, 312, 312, 326, 326, 326, 477, 477, 483, 483, 704, 723, 931, 999, 1236, 1236, 1242, 1242], "ζ = 3/4*": [26, 26, 36, 77, 77, 80, 93, 105, 105, 141, 203, 203, 259, 298, 298, 311, 333, 333, 478, 478, 483, 483, 705, 719, 935, 998, 1236, 1236, 1242, 1242], "ζ = 3/2": [23, 23, 32, 64, 64, 86, 95, 95, 120, 148, 222, 222, 264, 284, 284, 290, 337, 337, 479, 479, 482, 482, 706, 713, 939, 996, 1236, 1236, 1243, 1243]}}, "density_of_states": {"bin_width_cm-1": 100, "percent_of_modes": [15, 17, 15, 11, 9, 4, 0, 7, 2, 5, 0, 0, 13], "percent_imaginary": 0.7}, "mean_frequency_cm-1": null, "zero_point_energy_meV_per_atom": null, "vibrational_entropy_J_per_K_mol_atoms": null, "isochoric_heat_capacity_J_per_K_mol_atoms": null}, "structure": {"cell": {"a": 5.179, "c": 16.918}, "sites": [["Ba", "3a", 0, 0, 0], ["Sc", "3b", 0, 0, 0.5], ["B", "6c", 0, 0, 0.2395], ["O", "18f", 0.0334, 0.4767, 0.9081]], "relaxed_in": "r²SCAN", "starting_structure": "a calculated one from the Alexandria database"}, "ground_state": {"method": "r²SCAN", "program": "our DFT code", "energy_above_hull_meV_per_atom": 78, "magnetic_order": "ferromagnetic", "kind_of_order_is_decided_in_this_method": false}, "notes_on_the_results": {"notes": ["There are imaginary modes at 1 of the 4 wavevectors that were calculated. The lowest calculated mode is 17i cm⁻¹ at q = (0, 1/2, 1). It has 62% of its kinetic energy on Ba and 30% on O, and moves the atoms mostly perpendicular to c. So in r²SCAN the crystal would distort at 0 K, but that functional can invent such a mode in a magnetic metal. In our test it gave a stable ferromagnet (hcp Co) a mode of about 250i cm⁻¹ in two codes, where PBEsol has a real one at 266 cm⁻¹. The interpolation between the waves goes down to 39i cm⁻¹, which may be its own error.", "The sums over the modes don't count as values, since they need every mode to be real. With every imaginary mode, which is 0.7% of all, taken as a real one of the same size, the sums over the zone give a mean frequency of 452 cm⁻¹, a zero-point energy of 84.0 meV per atom, and at 298 K an entropy of 22.0 and a heat capacity of 17.3 J/(K·mol of atoms). The lowest gap in the spectrum runs from 238 to 246 cm⁻¹.", "It's calculated as a metal, without LO–TO splitting, so if the real crystal has a gap, the top of each band of modes may be too low.", "The forces are those of its calculated ferromagnetic order at 0 K.", "The dispersion's lines are in the reciprocal axes of the conventional cell, and run from Γ up to the wave that doubles the primitive cell. A point with * is interpolated, which is least sure for the lowest branches, and can make a real mode imaginary. A mode with * that lies below the lowest calculated one may be the interpolation's own error. Here the interpolation may well make the lowest modes too soft.", "The remaining notes are on the crystal's structure and ground state.", "The magnetic order is undecided, since a rougher run with opposed spins, which are slight within the atomic spheres, ended near or below parallel spins and wasn't followed up.", "The crystal's carriers and moments are those of holes in its anions' p bands. A functional without exact exchange spreads such holes too far, and so can a hybrid on the same symmetric structure. A real crystal would probably trap them, on single anions or in bonds between two, and not be a magnetic metal."]}, "run_times": {"this_property": ["Our DFT code, r²SCAN single point, 90 runs (spin-polarised): from 13 s (10 atoms, 648 k-points) to 3.7 min (20 atoms, 784 k-points) on 16 vCPUs, summing to 2.3 h.", "phonopy, phonon spectrum and thermal properties from given force constants (10 atoms): 2 s on 4 vCPUs (Intel Xeon).", "phonopy, phonon density of states from given force constants (10 atoms): 2 s on 4 vCPUs (Intel Xeon).", "phonopy, phonon dispersion from given force constants (10 atoms): 4 s on 4 vCPUs (Intel Xeon).", "Together these used 36 vCPU-hours."]}}